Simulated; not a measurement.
{"material": "amorphous B₀.₈Ca₀.₂O₁.₄ on 4H-SiC", "family": "amorphous insulators on GaN and silicon carbide", "design": {"channel": "4H-SiC", "host": "B", "guest": "Ca", "share": 0.2, "nitrogen": 0}, "what": "one periodic stack of amorphous B₀.₈Ca₀.₂O₁.₄ and 4H-SiC(0001), with two interfaces", "formula": "Ca10B40C120H24O82Si120", "method": "Quenched from the melt with the learned potential PET-MAD, and partly relaxed in r²SCAN with the channel's inner planes held. The barriers use this stack's line-up, HSE06 edges for the channel, and dielectric-dependent PBE0 edges for the vibrating glass. The channel is two mirrored halves, whose backs are capped with hydrogen and face each other across a gap.", "check_against_measurements": {"summary": "Barriers for holes were compared with 18 photoemission values from three groups, mostly of simple oxides on GaN. A change of insulator within one group's values was 0.63 eV off, against 1.03 eV for predicting no change, but among the metal oxides alone it was hardly better than predicting no change. Barriers for electrons failed the same check (1.6 eV off, no better than no change), and oxynitrides, the interface's own dipole and the other properties are unchecked.", "properties": {"barrier for holes": {"bar": "missed, with an error in a change of 0.63 eV, where 0.5 was allowed and predicting no change gives 1.03", "least_change_taken_as_resolved": "0.65 eV"}}, "failed": {"barrier for electrons": "an error in a change of 1.63 eV, against a bar of 0.50 and 1.60 for predicting no change"}}, "known_limit": "Against 12 measured cases on GaN and SiC, ten of this method's conduction edges were within about 0.8 eV, as often high as low. MgO's was about 3 eV too low, and that of an oxide of Al and Ti 1.5 eV too high. So a change in the barrier for electrons between insulators was no better than predicting none.", "caveats": ["By our own rule, a cell is partly crystallised if its cations' strongest Bragg peak is over half a perfect crystal's. Glassy ones have 0.15 to 0.4 of it, and some lie between.", "The hybrid's gaps of these glasses can miss those of real films by about 2 eV either way. Silica's is 9.9 eV against a measured 8.9 (Afanas'ev and Stesmans, 2000), and MgO's barriers on GaN are 2.3 eV for holes and 0.1 for electrons, against a measured 1.2 and 2.8 (Supardan and colleagues, 2019)."], "quench_ps": 13.8, "partly_crystallised": false, "strongest_bragg_peak_of_the_cations": 0.156, "barriers_ev": {"electrons": 2.074, "holes": 3.415}, "r2scan_gap_at_one_k_point_ev": 2.635, "largest_force_left_ev_angstrom": 0.194, "structure_from_learned_potential": {"lattice_angstrom": [[9.228, 5.328, 0.0], [-9.228, 5.328, 0.0], [0.0, 0.0, 52.022]], "sites_fractional": [["Si", 0.9995, 0.4952, 0.5282], ["Si", 0.1711, 0.8322, 0.5266], ["Si", 0.9913, 0.996, 0.5274], ["Si", 0.1698, 0.336, 0.5266], ["Si", 0.3325, 0.664, 0.5235], ["Si", 0.3316, 0.1656, 0.5269], ["Si", 0.4925, 0.4999, 0.5268], ["Si", 0.6685, 0.8374, 0.5259], ["Si", 0.4938, 0.9941, 0.5273], ["Si", 0.6678, 0.3377, 0.5271], ["Si", 0.8297, 0.6582, 0.5266], ["Si", 0.8362, 0.1622, 0.5269], ["C", 0.1644, 0.6647, 0.5142], ["C", 0.3327, 0.0001, 0.5143], ["C", 0.1633, 0.1636, 0.5157], ["C", 0.3312, 0.4979, 0.5127], ["C", 0.5002, 0.8336, 0.5138], ["C", 0.4984, 0.3336, 0.5152], ["C", 0.665, 0.6651, 0.5155], ["C", 0.833, 0.9991, 0.5128], ["C", 0.6651, 0.1652, 0.5173], ["C", 0.8341, 0.4974, 0.5141], ["C", 0.9995, 0.8302, 0.5167], ["C", 0.0003, 0.3303, 0.5149], ["Si", 0.1655, 0.666, 0.4783], ["Si", 0.3333, 0.0, 0.4783], ["Si", 0.1655, 0.166, 0.4789], ["Si", 0.3328, 0.4992, 0.4775], ["Si", 0.5005, 0.834, 0.478], ["Si", 0.4997, 0.3335, 0.4787], ["Si", 0.6662, 0.6661, 0.4787], ["Si", 0.8337, 0.0003, 0.4777], ["Si", 0.6664, 0.1664, 0.4793], ["Si", 0.8336, 0.4995, 0.4783], ["Si", 0.9999, 0.8327, 0.479], ["Si", 0.0001, 0.3328, 0.4787], ["C", 0.1667, 0.5, 0.4664], ["C", 0.3333, 0.8333, 0.4664], ["C", 0.1667, 1.0, 0.4664], ["C", 0.3333, 0.3333, 0.4664], ["C", 0.5, 0.6667, 0.4664], ["C", 0.5, 0.1667, 0.4664], ["C", 0.6667, 0.5, 0.4664], ["C", 0.8333, 0.8333, 0.4664], ["C", 0.6667, 1.0, 0.4664], ["C", 0.8333, 0.3333, 0.4664], ["C", 0.0, 0.6667, 0.4664], ["C", 0.0, 0.1667, 0.4664], ["Si", 0.1667, 0.5, 0.43], ["Si", 0.3333, 0.8333, 0.43], ["Si", 0.1667, 1.0, 0.43], ["Si", 0.3333, 0.3333, 0.43], ["Si", 0.5, 0.6667, 0.43], ["Si", 0.5, 0.1667, 0.43], ["Si", 0.6667, 0.5, 0.43], ["Si", 0.8333, 0.8333, 0.43], ["Si", 0.6667, 1.0, 0.43], ["Si", 0.8333, 0.3333, 0.43], ["Si", 0.0, 0.6667, 0.43], ["Si", 0.0, 0.1667, 0.43], ["C", 0.1667, 0.6667, 0.4179], ["C", 0.3333, 0.0, 0.4179], ["C", 0.1667, 0.1667, 0.4179], ["C", 0.3333, 0.5, 0.4179], ["C", 0.5, 0.8333, 0.4179], ["C", 0.5, 0.3333, 0.4179], ["C", 0.6667, 0.6667, 0.4179], ["C", 0.8333, 0.0, 0.4179], ["C", 0.6667, 0.1667, 0.4179], ["C", 0.8333, 0.5, 0.4179], ["C", 0.0, 0.8333, 0.4179], ["C", 0.0, 0.3333, 0.4179], ["Si", 0.1667, 0.6667, 0.3816], ["Si", 0.3333, 0.0, 0.3816], ["Si", 0.1667, 0.1667, 0.3816], ["Si", 0.3333, 0.5, 0.3816], ["Si", 0.5, 0.8333, 0.3816], ["Si", 0.5, 0.3333, 0.3816], ["Si", 0.6667, 0.6667, 0.3816], ["Si", 0.8333, 0.0, 0.3816], ["Si", 0.6667, 0.1667, 0.3816], ["Si", 0.8333, 0.5, 0.3816], ["Si", 0.0, 0.8333, 0.3816], ["Si", 0.0, 0.3333, 0.3816], ["C", 1.0, 0.5, 0.3696], ["C", 0.1667, 0.8333, 0.3696], ["C", 0.0, 0.0, 0.3696], ["C", 0.1667, 0.3333, 0.3696], ["C", 0.3333, 0.6667, 0.3696], ["C", 0.3333, 0.1667, 0.3696], ["C", 0.5, 0.5, 0.3696], ["C", 0.6667, 0.8333, 0.3696], ["C", 0.5, 1.0, 0.3696], ["C", 0.6667, 0.3333, 0.3696], ["C", 0.8333, 0.6667, 0.3696], ["C", 0.8333, 0.1667, 0.3696], ["Si", 1.0, 0.5, 0.3332], ["Si", 0.1667, 0.8333, 0.3332], ["Si", 0.0, 0.0, 0.3332], ["Si", 0.1667, 0.3333, 0.3332], ["Si", 0.3333, 0.6667, 0.3332], ["Si", 0.3333, 0.1667, 0.3332], ["Si", 0.5, 0.5, 0.3332], ["Si", 0.6667, 0.8333, 0.3332], ["Si", 0.5, 1.0, 0.3332], ["Si", 0.6667, 0.3333, 0.3332], ["Si", 0.8333, 0.6667, 0.3332], ["Si", 0.8333, 0.1667, 0.3332], ["C", 0.1667, 0.6667, 0.3211], ["C", 0.3333, 0.0, 0.3211], ["C", 0.1667, 0.1667, 0.3211], ["C", 0.3333, 0.5, 0.3211], ["C", 0.5, 0.8333, 0.3211], ["C", 0.5, 0.3333, 0.3211], ["C", 0.6667, 0.6667, 0.3211], ["C", 0.8333, 0.0, 0.3211], ["C", 0.6667, 0.1667, 0.3211], ["C", 0.8333, 0.5, 0.3211], ["C", 0.0, 0.8333, 0.3211], ["C", 0.0, 0.3333, 0.3211], ["H", 0.1667, 0.6667, 0.3005], ["H", 0.3333, 0.0, 0.3005], ["H", 0.1667, 0.1667, 0.3005], ["H", 0.3333, 0.5, 0.3005], ["H", 0.5, 0.8333, 0.3005], ["H", 0.5, 0.3333, 0.3005], ["H", 0.6667, 0.6667, 0.3005], ["H", 0.8333, 0.0, 0.3005], ["H", 0.6667, 0.1667, 0.3005], ["H", 0.8333, 0.5, 0.3005], ["H", 0.0, 0.8333, 0.3005], ["H", 0.0, 0.3333, 0.3005], ["Si", 0.9996, 0.5008, 0.0022], ["Si", 0.1737, 0.8427, 0.9983], ["Si", 0.9972, 0.0055, 0.9995], ["Si", 0.1614, 0.3416, 0.9999], ["Si", 0.3383, 0.6649, 0.9977], ["Si", 0.3363, 0.1658, 0.9999], ["Si", 0.4945, 0.5004, 0.9997], ["Si", 0.6675, 0.8344, 0.0002], ["Si", 0.4949, 1.0, 0.9996], ["Si", 0.6695, 0.3407, 0.0004], ["Si", 0.8318, 0.6641, 1.0], ["Si", 0.8343, 0.1646, 1.0], ["C", 0.1714, 0.6717, 0.0103], ["C", 0.3327, 0.0016, 0.0136], ["C", 0.1674, 0.172, 0.0103], ["C", 0.3307, 0.5004, 0.0126], ["C", 0.5, 0.8343, 0.0113], ["C", 0.4996, 0.3356, 0.0119], ["C", 0.6655, 0.6659, 0.0118], ["C", 0.8325, 0.0001, 0.013], ["C", 0.667, 0.1686, 0.0104], ["C", 0.8351, 0.5031, 0.0134], ["C", 0.0006, 0.8364, 0.0098], ["C", 0.9957, 0.3323, 0.0136], ["Si", 0.1688, 0.6686, 0.0476], ["Si", 0.333, 0.9999, 0.0488], ["Si", 0.167, 0.168, 0.0477], ["Si", 0.3327, 0.5001, 0.0484], ["Si", 0.4994, 0.8331, 0.0479], ["Si", 0.4996, 0.3337, 0.0482], ["Si", 0.6663, 0.6664, 0.0482], ["Si", 0.8332, 1.0, 0.0487], ["Si", 0.6667, 0.167, 0.0478], ["Si", 0.8334, 0.5004, 0.049], ["Si", 0.0003, 0.834, 0.0476], ["Si", 0.9992, 0.3327, 0.049], ["C", 0.1667, 0.5, 0.0604], ["C", 0.3333, 0.8333, 0.0604], ["C", 0.1667, 1.0, 0.0604], ["C", 0.3333, 0.3333, 0.0604], ["C", 0.5, 0.6667, 0.0604], ["C", 0.5, 0.1667, 0.0604], ["C", 0.6667, 0.5, 0.0604], ["C", 0.8333, 0.8333, 0.0604], ["C", 0.6667, 1.0, 0.0604], ["C", 0.8333, 0.3333, 0.0604], ["C", 0.0, 0.6667, 0.0604], ["C", 0.0, 0.1667, 0.0604], ["Si", 0.1667, 0.5, 0.0968], ["Si", 0.3333, 0.8333, 0.0968], ["Si", 0.1667, 1.0, 0.0968], ["Si", 0.3333, 0.3333, 0.0968], ["Si", 0.5, 0.6667, 0.0968], ["Si", 0.5, 0.1667, 0.0968], ["Si", 0.6667, 0.5, 0.0968], ["Si", 0.8333, 0.8333, 0.0968], ["Si", 0.6667, 1.0, 0.0968], ["Si", 0.8333, 0.3333, 0.0968], ["Si", 0.0, 0.6667, 0.0968], ["Si", 0.0, 0.1667, 0.0968], ["C", 0.1667, 0.6667, 0.1089], ["C", 0.3333, 0.0, 0.1089], ["C", 0.1667, 0.1667, 0.1089], ["C", 0.3333, 0.5, 0.1089], ["C", 0.5, 0.8333, 0.1089], ["C", 0.5, 0.3333, 0.1089], ["C", 0.6667, 0.6667, 0.1089], ["C", 0.8333, 0.0, 0.1089], ["C", 0.6667, 0.1667, 0.1089], ["C", 0.8333, 0.5, 0.1089], ["C", 0.0, 0.8333, 0.1089], ["C", 0.0, 0.3333, 0.1089], ["Si", 0.1667, 0.6667, 0.1452], ["Si", 0.3333, 0.0, 0.1452], ["Si", 0.1667, 0.1667, 0.1452], ["Si", 0.3333, 0.5, 0.1452], ["Si", 0.5, 0.8333, 0.1452], ["Si", 0.5, 0.3333, 0.1452], ["Si", 0.6667, 0.6667, 0.1452], ["Si", 0.8333, 0.0, 0.1452], ["Si", 0.6667, 0.1667, 0.1452], ["Si", 0.8333, 0.5, 0.1452], ["Si", 0.0, 0.8333, 0.1452], ["Si", 0.0, 0.3333, 0.1452], ["C", 1.0, 0.5, 0.1572], ["C", 0.1667, 0.8333, 0.1572], ["C", 0.0, 0.0, 0.1572], ["C", 0.1667, 0.3333, 0.1572], ["C", 0.3333, 0.6667, 0.1572], ["C", 0.3333, 0.1667, 0.1572], ["C", 0.5, 0.5, 0.1572], ["C", 0.6667, 0.8333, 0.1572], ["C", 0.5, 1.0, 0.1572], ["C", 0.6667, 0.3333, 0.1572], ["C", 0.8333, 0.6667, 0.1572], ["C", 0.8333, 0.1667, 0.1572], ["Si", 1.0, 0.5, 0.1936], ["Si", 0.1667, 0.8333, 0.1936], ["Si", 0.0, 0.0, 0.1936], ["Si", 0.1667, 0.3333, 0.1936], ["Si", 0.3333, 0.6667, 0.1936], ["Si", 0.3333, 0.1667, 0.1936], ["Si", 0.5, 0.5, 0.1936], ["Si", 0.6667, 0.8333, 0.1936], ["Si", 0.5, 1.0, 0.1936], ["Si", 0.6667, 0.3333, 0.1936], ["Si", 0.8333, 0.6667, 0.1936], ["Si", 0.8333, 0.1667, 0.1936], ["C", 0.1667, 0.6667, 0.2057], ["C", 0.3333, 0.0, 0.2057], ["C", 0.1667, 0.1667, 0.2057], ["C", 0.3333, 0.5, 0.2057], ["C", 0.5, 0.8333, 0.2057], ["C", 0.5, 0.3333, 0.2057], ["C", 0.6667, 0.6667, 0.2057], ["C", 0.8333, 0.0, 0.2057], ["C", 0.6667, 0.1667, 0.2057], ["C", 0.8333, 0.5, 0.2057], ["C", 0.0, 0.8333, 0.2057], ["C", 0.0, 0.3333, 0.2057], ["H", 0.1667, 0.6667, 0.2263], ["H", 0.3333, 0.0, 0.2263], ["H", 0.1667, 0.1667, 0.2263], ["H", 0.3333, 0.5, 0.2263], ["H", 0.5, 0.8333, 0.2263], ["H", 0.5, 0.3333, 0.2263], ["H", 0.6667, 0.6667, 0.2263], ["H", 0.8333, 0.0, 0.2263], ["H", 0.6667, 0.1667, 0.2263], ["H", 0.8333, 0.5, 0.2263], ["H", 0.0, 0.8333, 0.2263], ["H", 0.0, 0.3333, 0.2263], ["O", 0.7658, 0.4539, 0.8516], ["B", 0.3267, 0.6577, 0.5801], ["B", 0.9483, 0.53, 0.6291], ["O", 0.3386, 0.6672, 0.5541], ["B", 0.0772, 0.0647, 0.6887], ["B", 0.267, 0.3283, 0.6948], ["O", 0.5748, 0.6413, 0.698], ["O", 0.3395, 0.3274, 0.5901], ["O", 0.8901, 0.5339, 0.653], ["B", 0.9396, 0.1113, 0.9554], ["B", 0.7861, 0.136, 0.8419], ["O", 0.8841, 0.7508, 0.6495], ["O", 0.6813, 0.8444, 0.9695], ["O", 0.4579, 0.9634, 0.5585], ["O", 0.0718, 0.378, 0.6664], ["O", 0.8548, 0.7717, 0.748], ["O", 0.572, 0.5816, 0.6262], ["Ca", 0.0029, 0.3285, 0.5875], ["O", 0.3507, 0.6422, 0.9669], ["B", 0.7304, 0.5054, 0.9562], ["B", 0.0639, 0.4293, 0.9573], ["O", 0.1915, 0.8508, 0.9059], ["B", 0.2474, 0.4457, 0.9125], ["B", 0.2866, 0.1901, 0.581], ["O", 0.0499, 0.4379, 0.9316], ["O", 0.4772, 0.6669, 0.658], ["O", 0.9669, 0.9752, 0.6707], ["Ca", 0.7677, 0.5293, 0.8942], ["Ca", 0.1155, 0.8944, 0.7416], ["O", 0.1694, 0.3104, 0.902], ["B", 0.7971, 0.413, 0.7391], ["O", 0.6082, 0.1779, 0.6333], ["O", 0.5384, 0.3107, 0.8938], ["O", 0.9829, 0.1601, 0.9313], ["B", 0.778, 0.8939, 0.8573], ["O", 0.4031, 0.2293, 0.6385], ["B", 0.3481, 0.01, 0.9585], ["O", 0.998, 0.4898, 0.971], ["O", 0.4653, 0.995, 0.9691], ["O", 0.8241, 0.6412, 0.9684], ["B", 0.8215, 0.9915, 0.567], ["O", 0.9528, 0.9795, 0.5585], ["Ca", 0.0071, 0.8051, 0.5891], ["Ca", 0.5978, 0.4285, 0.6983], ["B", 0.5091, 0.1914, 0.8812], ["O", 0.9867, 0.6199, 0.61], ["O", 0.4798, 0.502, 0.9686], ["B", 0.3183, 0.2118, 0.735], ["O", 0.4665, 0.5021, 0.5576], ["O", 0.3253, 0.7767, 0.5905], ["O", 0.1855, 0.3858, 0.7063], ["O", 0.7719, 0.8818, 0.9278], ["O", 0.0564, 0.0042, 0.712], ["O", 0.5983, 0.1964, 0.8605], ["O", 0.5376, 0.6879, 0.9357], ["B", 0.1058, 0.7403, 0.8882], ["B", 0.0975, 0.0925, 0.6137], ["O", 0.8103, 0.2642, 0.838], ["O", 0.6658, 0.3661, 0.7353], ["B", 0.7179, 0.3144, 0.8509], ["O", 0.1199, 0.7047, 0.73], ["O", 0.6767, 0.4979, 0.5952], ["O", 0.8628, 0.7708, 0.9005], ["B", 0.3359, 0.4339, 0.5733], ["O", 0.3486, 0.145, 0.969], ["B", 0.7365, 0.8623, 0.6068], ["O", 0.0313, 0.6034, 0.9025], ["O", 0.1997, 0.8804, 0.9669], ["O", 0.7731, 0.0131, 0.8422], ["B", 0.8683, 0.6357, 0.665], ["Ca", 0.0257, 0.8777, 0.9351], ["O", 0.3553, 0.305, 0.7167], ["Ca", 0.905, 0.6822, 0.8359], ["O", 0.6864, 0.498, 0.9326], ["B", 0.9601, 0.8982, 0.6491], ["O", 0.1338, 0.3623, 0.969], ["B", 0.6698, 0.608, 0.6065], ["O", 0.3721, 0.0367, 0.9314], ["B", 0.0462, 0.5685, 0.7242], ["B", 0.9479, 0.3406, 0.6528], ["O", 0.6795, 0.3741, 0.9696], ["B", 0.0995, 0.4194, 0.6921], ["B", 0.5662, 0.6983, 0.6375], ["O", 0.0882, 0.2092, 0.6176], ["O", 0.8059, 0.9897, 0.5946], ["B", 0.6592, 0.8012, 0.9443], ["O", 0.0465, 0.5019, 0.7016], ["O", 0.6733, 0.3682, 0.5584], ["O", 0.2936, 0.1207, 0.752], ["O", 0.6894, 0.8711, 0.5564], ["O", 0.8482, 0.1377, 0.558], ["O", 0.8227, 0.6205, 0.6893], ["O", 0.3192, 0.5382, 0.5914], ["B", 0.6856, 0.2264, 0.6558], ["O", 0.5966, 0.263, 0.6701], ["O", 0.3281, 0.1599, 0.5581], ["B", 0.8553, 0.7217, 0.7702], ["O", 0.7577, 0.7489, 0.5987], ["O", 0.7613, 0.9107, 0.8828], ["O", 0.1971, 0.8363, 0.5588], ["O", 0.1963, 0.356, 0.5579], ["O", 0.076, 0.7469, 0.8643], ["O", 0.1693, 0.1063, 0.9207], ["B", 0.477, 0.5859, 0.6795], ["B", 0.7244, 0.4979, 0.5706], ["O", 0.8537, 0.1538, 0.9687], ["O", 0.9332, 0.4663, 0.7421], ["Ca", 0.4345, 0.3021, 0.9325], ["O", 0.0178, 0.9563, 0.6258], ["O", 0.1842, 0.1964, 0.6806], ["O", 0.6458, 0.8349, 0.6277], ["O", 0.8801, 0.6838, 0.7913], ["O", 0.1837, 0.0746, 0.595], ["O", 0.3351, 0.4626, 0.9328], ["O", 0.381, 0.4357, 0.6774], ["O", 0.8155, 0.2434, 0.6629], ["Ca", 0.811, 0.8079, 0.7052], ["B", 0.3203, 0.9824, 0.9074], ["O", 0.9877, 0.0236, 0.9678], ["B", 0.4245, 0.5795, 0.9512], ["B", 0.1099, 0.1882, 0.9181], ["B", 0.5128, 0.2192, 0.6451], ["O", 0.8166, 0.6305, 0.5585], ["O", 0.9968, 0.4817, 0.5585], ["Ca", 0.309, 0.3714, 0.6339], ["B", 0.1054, 0.5391, 0.9121], ["B", 0.7953, 0.8468, 0.9029], ["O", 0.2322, 0.5593, 0.9021], ["B", 0.3304, 0.8608, 0.5694], ["O", 0.396, 0.0518, 0.8859], ["O", 0.9606, 0.4009, 0.6284], ["O", 0.7943, 0.8012, 0.844]]}, "structure_after_r2scan": {"lattice_angstrom": [[9.228, 5.328, 0.0], [-9.228, 5.328, 0.0], [0.0, 0.0, 52.022]], "sites_fractional": [["Si", 0.0001, 0.4965, 0.5284], ["Si", 0.1725, 0.833, 0.5266], ["Si", 0.9936, 0.9981, 0.527], ["Si", 0.1713, 0.3376, 0.5267], ["Si", 0.3335, 0.6652, 0.5237], ["Si", 0.3312, 0.1659, 0.527], ["Si", 0.494, 0.5014, 0.5267], ["Si", 0.6699, 0.8392, 0.5263], ["Si", 0.4954, 0.9958, 0.5273], ["Si", 0.6682, 0.3394, 0.5274], ["Si", 0.8307, 0.66, 0.5265], ["Si", 0.8376, 0.1644, 0.5268], ["C", 0.1653, 0.6654, 0.5144], ["C", 0.3337, 0.0017, 0.5145], ["C", 0.1645, 0.1654, 0.5157], ["C", 0.3324, 0.4995, 0.5128], ["C", 0.5014, 0.8346, 0.5141], ["C", 0.4984, 0.3338, 0.5155], ["C", 0.6661, 0.667, 0.5157], ["C", 0.8339, 0.0004, 0.5128], ["C", 0.6664, 0.167, 0.5176], ["C", 0.8348, 0.4987, 0.5143], ["C", 0.0009, 0.8315, 0.5168], ["C", 0.0017, 0.3322, 0.5151], ["Si", 0.1655, 0.666, 0.4783], ["Si", 0.3335, 0.0003, 0.4783], ["Si", 0.1657, 0.1664, 0.4788], ["Si", 0.3329, 0.4994, 0.4775], ["Si", 0.5008, 0.8341, 0.4781], ["Si", 0.4996, 0.3334, 0.4788], ["Si", 0.6662, 0.6665, 0.4787], ["Si", 0.8338, 0.0004, 0.4777], ["Si", 0.6665, 0.1667, 0.4792], ["Si", 0.8338, 0.4995, 0.4784], ["Si", 0.0003, 0.8328, 0.4789], ["Si", 0.0005, 0.3331, 0.4787], ["C", 0.1667, 0.5, 0.4664], ["C", 0.3333, 0.8333, 0.4664], ["C", 0.1667, 1.0, 0.4664], ["C", 0.3333, 0.3333, 0.4664], ["C", 0.5, 0.6667, 0.4664], ["C", 0.5, 0.1667, 0.4664], ["C", 0.6667, 0.5, 0.4664], ["C", 0.8333, 0.8333, 0.4664], ["C", 0.6667, 1.0, 0.4664], ["C", 0.8333, 0.3333, 0.4664], ["C", 0.0, 0.6667, 0.4664], ["C", 0.0, 0.1667, 0.4664], ["Si", 0.1667, 0.5, 0.43], ["Si", 0.3333, 0.8333, 0.43], ["Si", 0.1667, 1.0, 0.43], ["Si", 0.3333, 0.3333, 0.43], ["Si", 0.5, 0.6667, 0.43], ["Si", 0.5, 0.1667, 0.43], ["Si", 0.6667, 0.5, 0.43], ["Si", 0.8333, 0.8333, 0.43], ["Si", 0.6667, 1.0, 0.43], ["Si", 0.8333, 0.3333, 0.43], ["Si", 0.0, 0.6667, 0.43], ["Si", 0.0, 0.1667, 0.43], ["C", 0.1667, 0.6667, 0.4179], ["C", 0.3333, 0.0, 0.4179], ["C", 0.1667, 0.1667, 0.4179], ["C", 0.3333, 0.5, 0.4179], ["C", 0.5, 0.8333, 0.4179], ["C", 0.5, 0.3333, 0.4179], ["C", 0.6667, 0.6667, 0.4179], ["C", 0.8333, 0.0, 0.4179], ["C", 0.6667, 0.1667, 0.4179], ["C", 0.8333, 0.5, 0.4179], ["C", 0.0, 0.8333, 0.4179], ["C", 0.0, 0.3333, 0.4179], ["Si", 0.1667, 0.6667, 0.3816], ["Si", 0.3333, 0.0, 0.3816], ["Si", 0.1667, 0.1667, 0.3816], ["Si", 0.3333, 0.5, 0.3816], ["Si", 0.5, 0.8333, 0.3816], ["Si", 0.5, 0.3333, 0.3816], ["Si", 0.6667, 0.6667, 0.3816], ["Si", 0.8333, 0.0, 0.3816], ["Si", 0.6667, 0.1667, 0.3816], ["Si", 0.8333, 0.5, 0.3816], ["Si", 0.0, 0.8333, 0.3816], ["Si", 0.0, 0.3333, 0.3816], ["C", 1.0, 0.5, 0.3696], ["C", 0.1667, 0.8333, 0.3696], ["C", 0.0, 0.0, 0.3696], ["C", 0.1667, 0.3333, 0.3696], ["C", 0.3333, 0.6667, 0.3696], ["C", 0.3333, 0.1667, 0.3696], ["C", 0.5, 0.5, 0.3696], ["C", 0.6667, 0.8333, 0.3696], ["C", 0.5, 1.0, 0.3696], ["C", 0.6667, 0.3333, 0.3696], ["C", 0.8333, 0.6667, 0.3696], ["C", 0.8333, 0.1667, 0.3696], ["Si", 1.0, 0.5, 0.3332], ["Si", 0.1667, 0.8333, 0.3332], ["Si", 0.0, 0.0, 0.3332], ["Si", 0.1667, 0.3333, 0.3332], ["Si", 0.3333, 0.6667, 0.3332], ["Si", 0.3333, 0.1667, 0.3332], ["Si", 0.5, 0.5, 0.3332], ["Si", 0.6667, 0.8333, 0.3332], ["Si", 0.5, 1.0, 0.3332], ["Si", 0.6667, 0.3333, 0.3332], ["Si", 0.8333, 0.6667, 0.3332], ["Si", 0.8333, 0.1667, 0.3332], ["C", 0.1667, 0.6667, 0.3211], ["C", 0.3333, 0.0, 0.3211], ["C", 0.1667, 0.1667, 0.3211], ["C", 0.3333, 0.5, 0.3211], ["C", 0.5, 0.8333, 0.3211], ["C", 0.5, 0.3333, 0.3211], ["C", 0.6667, 0.6667, 0.3211], ["C", 0.8333, 0.0, 0.3211], ["C", 0.6667, 0.1667, 0.3211], ["C", 0.8333, 0.5, 0.3211], ["C", 0.0, 0.8333, 0.3211], ["C", 0.0, 0.3333, 0.3211], ["H", 0.1667, 0.6667, 0.3005], ["H", 0.3333, 0.0, 0.3005], ["H", 0.1667, 0.1667, 0.3005], ["H", 0.3333, 0.5, 0.3005], ["H", 0.5, 0.8333, 0.3005], ["H", 0.5, 0.3333, 0.3005], ["H", 0.6667, 0.6667, 0.3005], ["H", 0.8333, 0.0, 0.3005], ["H", 0.6667, 0.1667, 0.3005], ["H", 0.8333, 0.5, 0.3005], ["H", 0.0, 0.8333, 0.3005], ["H", 0.0, 0.3333, 0.3005], ["Si", 0.0003, 0.4984, 0.0019], ["Si", 0.1731, 0.8401, 0.9989], ["Si", 0.9985, 0.0032, 0.9998], ["Si", 0.1619, 0.3383, 0.0003], ["Si", 0.3386, 0.6618, 0.9975], ["Si", 0.3355, 0.1645, 0.0005], ["Si", 0.4965, 0.4989, 0.0004], ["Si", 0.6699, 0.8319, 0.9994], ["Si", 0.495, 0.9982, 0.9994], ["Si", 0.6691, 0.3386, 0.0007], ["Si", 0.8335, 0.6631, 0.0008], ["Si", 0.8351, 0.1625, 0.0], ["C", 0.1715, 0.6694, 0.0101], ["C", 0.3333, 0.0, 0.0136], ["C", 0.1677, 0.1699, 0.0107], ["C", 0.3315, 0.4984, 0.0127], ["C", 0.5017, 0.8327, 0.0104], ["C", 0.4998, 0.3335, 0.0121], ["C", 0.6669, 0.6649, 0.012], ["C", 0.8324, 0.9975, 0.0128], ["C", 0.6672, 0.1668, 0.0101], ["C", 0.8359, 0.5006, 0.0134], ["C", 0.0012, 0.8348, 0.0103], ["C", 0.9961, 0.3307, 0.0136], ["Si", 0.1687, 0.668, 0.0476], ["Si", 0.3331, 0.9996, 0.0488], ["Si", 0.167, 0.1677, 0.0479], ["Si", 0.3327, 0.4997, 0.0484], ["Si", 0.5, 0.8328, 0.0475], ["Si", 0.4996, 0.3333, 0.0484], ["Si", 0.6665, 0.6665, 0.0483], ["Si", 0.8329, 0.9993, 0.0485], ["Si", 0.6668, 0.1666, 0.0477], ["Si", 0.8336, 0.4999, 0.049], ["Si", 0.0003, 0.8338, 0.0478], ["Si", 0.999, 0.3324, 0.049], ["C", 0.1667, 0.5, 0.0604], ["C", 0.3333, 0.8333, 0.0604], ["C", 0.1667, 1.0, 0.0604], ["C", 0.3333, 0.3333, 0.0604], ["C", 0.5, 0.6667, 0.0604], ["C", 0.5, 0.1667, 0.0604], ["C", 0.6667, 0.5, 0.0604], ["C", 0.8333, 0.8333, 0.0604], ["C", 0.6667, 1.0, 0.0604], ["C", 0.8333, 0.3333, 0.0604], ["C", 0.0, 0.6667, 0.0604], ["C", 0.0, 0.1667, 0.0604], ["Si", 0.1667, 0.5, 0.0968], ["Si", 0.3333, 0.8333, 0.0968], ["Si", 0.1667, 1.0, 0.0968], ["Si", 0.3333, 0.3333, 0.0968], ["Si", 0.5, 0.6667, 0.0968], ["Si", 0.5, 0.1667, 0.0968], ["Si", 0.6667, 0.5, 0.0968], ["Si", 0.8333, 0.8333, 0.0968], ["Si", 0.6667, 1.0, 0.0968], ["Si", 0.8333, 0.3333, 0.0968], ["Si", 0.0, 0.6667, 0.0968], ["Si", 0.0, 0.1667, 0.0968], ["C", 0.1667, 0.6667, 0.1089], ["C", 0.3333, 0.0, 0.1089], ["C", 0.1667, 0.1667, 0.1089], ["C", 0.3333, 0.5, 0.1089], ["C", 0.5, 0.8333, 0.1089], ["C", 0.5, 0.3333, 0.1089], ["C", 0.6667, 0.6667, 0.1089], ["C", 0.8333, 0.0, 0.1089], ["C", 0.6667, 0.1667, 0.1089], ["C", 0.8333, 0.5, 0.1089], ["C", 0.0, 0.8333, 0.1089], ["C", 0.0, 0.3333, 0.1089], ["Si", 0.1667, 0.6667, 0.1452], ["Si", 0.3333, 0.0, 0.1452], ["Si", 0.1667, 0.1667, 0.1452], ["Si", 0.3333, 0.5, 0.1452], ["Si", 0.5, 0.8333, 0.1452], ["Si", 0.5, 0.3333, 0.1452], ["Si", 0.6667, 0.6667, 0.1452], ["Si", 0.8333, 0.0, 0.1452], ["Si", 0.6667, 0.1667, 0.1452], ["Si", 0.8333, 0.5, 0.1452], ["Si", 0.0, 0.8333, 0.1452], ["Si", 0.0, 0.3333, 0.1452], ["C", 1.0, 0.5, 0.1572], ["C", 0.1667, 0.8333, 0.1572], ["C", 0.0, 0.0, 0.1572], ["C", 0.1667, 0.3333, 0.1572], ["C", 0.3333, 0.6667, 0.1572], ["C", 0.3333, 0.1667, 0.1572], ["C", 0.5, 0.5, 0.1572], ["C", 0.6667, 0.8333, 0.1572], ["C", 0.5, 1.0, 0.1572], ["C", 0.6667, 0.3333, 0.1572], ["C", 0.8333, 0.6667, 0.1572], ["C", 0.8333, 0.1667, 0.1572], ["Si", 1.0, 0.5, 0.1936], ["Si", 0.1667, 0.8333, 0.1936], ["Si", 0.0, 0.0, 0.1936], ["Si", 0.1667, 0.3333, 0.1936], ["Si", 0.3333, 0.6667, 0.1936], ["Si", 0.3333, 0.1667, 0.1936], ["Si", 0.5, 0.5, 0.1936], ["Si", 0.6667, 0.8333, 0.1936], ["Si", 0.5, 1.0, 0.1936], ["Si", 0.6667, 0.3333, 0.1936], ["Si", 0.8333, 0.6667, 0.1936], ["Si", 0.8333, 0.1667, 0.1936], ["C", 0.1667, 0.6667, 0.2057], ["C", 0.3333, 0.0, 0.2057], ["C", 0.1667, 0.1667, 0.2057], ["C", 0.3333, 0.5, 0.2057], ["C", 0.5, 0.8333, 0.2057], ["C", 0.5, 0.3333, 0.2057], ["C", 0.6667, 0.6667, 0.2057], ["C", 0.8333, 0.0, 0.2057], ["C", 0.6667, 0.1667, 0.2057], ["C", 0.8333, 0.5, 0.2057], ["C", 0.0, 0.8333, 0.2057], ["C", 0.0, 0.3333, 0.2057], ["H", 0.1667, 0.6667, 0.2263], ["H", 0.3333, 0.0, 0.2263], ["H", 0.1667, 0.1667, 0.2263], ["H", 0.3333, 0.5, 0.2263], ["H", 0.5, 0.8333, 0.2263], ["H", 0.5, 0.3333, 0.2263], ["H", 0.6667, 0.6667, 0.2263], ["H", 0.8333, 0.0, 0.2263], ["H", 0.6667, 0.1667, 0.2263], ["H", 0.8333, 0.5, 0.2263], ["H", 0.0, 0.8333, 0.2263], ["H", 0.0, 0.3333, 0.2263], ["O", 0.7716, 0.4475, 0.8521], ["B", 0.3321, 0.6616, 0.5803], ["B", 0.9947, 0.5752, 0.6296], ["O", 0.3381, 0.6685, 0.5544], ["B", 0.1185, 0.0868, 0.6915], ["B", 0.3104, 0.3522, 0.6957], ["O", 0.6177, 0.6483, 0.7021], ["O", 0.3439, 0.3306, 0.5903], ["O", 0.9567, 0.5817, 0.6554], ["B", 0.94, 0.1036, 0.9557], ["B", 0.7044, 0.1144, 0.8489], ["O", 0.8918, 0.7659, 0.6554], ["O", 0.6922, 0.8352, 0.9684], ["O", 0.461, 0.9664, 0.5587], ["O", 0.1338, 0.4268, 0.6654], ["O", 0.9047, 0.7931, 0.7526], ["O", 0.5895, 0.597, 0.6278], ["Ca", 0.0083, 0.3343, 0.5872], ["O", 0.3499, 0.6338, 0.9668], ["B", 0.7387, 0.5076, 0.9569], ["B", 0.0634, 0.4199, 0.9574], ["O", 0.203, 0.828, 0.9073], ["B", 0.2516, 0.4196, 0.9135], ["B", 0.2867, 0.1922, 0.5815], ["O", 0.0496, 0.4239, 0.9314], ["O", 0.5319, 0.6976, 0.6632], ["O", 0.0055, 0.9947, 0.6743], ["Ca", 0.7859, 0.4927, 0.896], ["Ca", 0.1591, 0.9274, 0.7468], ["O", 0.1798, 0.2825, 0.904], ["B", 0.8609, 0.4453, 0.7383], ["O", 0.6806, 0.2418, 0.6311], ["O", 0.5625, 0.2778, 0.8977], ["O", 0.9773, 0.145, 0.9312], ["B", 0.7423, 0.8909, 0.8584], ["O", 0.4521, 0.2543, 0.6384], ["B", 0.3418, 0.0074, 0.959], ["O", 0.9987, 0.4838, 0.9705], ["O", 0.4614, 0.9941, 0.9689], ["O", 0.8318, 0.6409, 0.9691], ["B", 0.8279, 0.9977, 0.5668], ["O", 0.9581, 0.9838, 0.5583], ["Ca", 0.0135, 0.8254, 0.5864], ["Ca", 0.6368, 0.438, 0.7008], ["B", 0.5288, 0.1586, 0.8853], ["O", 0.0035, 0.657, 0.6106], ["O", 0.4881, 0.5021, 0.9691], ["B", 0.352, 0.2412, 0.7379], ["O", 0.47, 0.5046, 0.5577], ["O", 0.3315, 0.7807, 0.5907], ["O", 0.2334, 0.4176, 0.7061], ["O", 0.7838, 0.8291, 0.927], ["O", 0.1025, 0.0308, 0.7151], ["O", 0.6294, 0.1779, 0.8634], ["O", 0.5357, 0.6803, 0.9356], ["B", 0.1228, 0.7272, 0.8878], ["B", 0.1037, 0.1011, 0.6163], ["O", 0.7907, 0.239, 0.8344], ["O", 0.7274, 0.3891, 0.7364], ["B", 0.7402, 0.3157, 0.8485], ["O", 0.174, 0.7502, 0.7311], ["O", 0.6828, 0.5061, 0.5956], ["O", 0.8427, 0.7251, 0.8917], ["B", 0.3404, 0.4377, 0.5732], ["O", 0.3457, 0.1442, 0.9693], ["B", 0.7539, 0.8754, 0.6076], ["O", 0.0431, 0.5848, 0.9003], ["O", 0.1965, 0.8786, 0.9674], ["O", 0.6935, 0.9892, 0.8502], ["B", 0.9076, 0.6588, 0.6687], ["Ca", 0.0094, 0.8415, 0.9361], ["O", 0.3934, 0.3289, 0.7187], ["Ca", 0.8989, 0.7098, 0.8445], ["O", 0.7028, 0.5051, 0.9327], ["B", 0.9766, 0.9129, 0.6525], ["O", 0.1334, 0.355, 0.9693], ["B", 0.6814, 0.6188, 0.607], ["O", 0.3613, 0.0348, 0.9316], ["B", 0.1099, 0.6166, 0.7235], ["B", 0.0097, 0.3916, 0.652], ["O", 0.6765, 0.3737, 0.9696], ["B", 0.1622, 0.4664, 0.6913], ["B", 0.5991, 0.7183, 0.6403], ["O", 0.1025, 0.2211, 0.6212], ["O", 0.8205, 0.0007, 0.5948], ["B", 0.6669, 0.7804, 0.9436], ["O", 0.1244, 0.5612, 0.7006], ["O", 0.6731, 0.3726, 0.5588], ["O", 0.3294, 0.1591, 0.7563], ["O", 0.6944, 0.8767, 0.5569], ["O", 0.8542, 0.1428, 0.558], ["O", 0.8663, 0.6298, 0.6933], ["O", 0.3273, 0.5432, 0.5917], ["B", 0.7486, 0.2762, 0.6546], ["O", 0.6483, 0.2927, 0.6697], ["O", 0.3199, 0.1554, 0.5586], ["B", 0.8916, 0.7438, 0.7755], ["O", 0.769, 0.7592, 0.5991], ["O", 0.7341, 0.8762, 0.885], ["O", 0.1999, 0.8375, 0.559], ["O", 0.1991, 0.3584, 0.5583], ["O", 0.0991, 0.7462, 0.8642], ["O", 0.1112, 0.0386, 0.9138], ["B", 0.525, 0.6036, 0.6827], ["B", 0.7267, 0.5032, 0.5707], ["O", 0.8553, 0.1491, 0.9687], ["O", 0.9979, 0.5037, 0.7402], ["Ca", 0.4624, 0.3078, 0.9356], ["O", 0.0202, 0.9645, 0.6284], ["O", 0.2243, 0.2178, 0.6825], ["O", 0.6735, 0.8532, 0.6296], ["O", 0.8992, 0.7045, 0.7976], ["O", 0.1864, 0.0809, 0.5971], ["O", 0.3395, 0.447, 0.9341], ["O", 0.4277, 0.4543, 0.6785], ["O", 0.8776, 0.2932, 0.6624], ["Ca", 0.8539, 0.8194, 0.7092], ["B", 0.3252, 0.9619, 0.9089], ["O", 0.9908, 0.0191, 0.968], ["B", 0.426, 0.5725, 0.9517], ["B", 0.0906, 0.149, 0.9163], ["B", 0.5705, 0.2583, 0.6439], ["O", 0.8191, 0.6351, 0.5586], ["O", 0.9973, 0.4835, 0.5589], ["Ca", 0.3364, 0.3783, 0.6346], ["B", 0.1117, 0.5172, 0.9111], ["B", 0.784, 0.8041, 0.8999], ["O", 0.2348, 0.5285, 0.9015], ["B", 0.3338, 0.8629, 0.5694], ["O", 0.4173, 0.0203, 0.8879], ["O", 0.0184, 0.4532, 0.6279], ["O", 0.7866, 0.8313, 0.8417]]}, "definitions": "The barrier for holes is the channel's valence edge less the insulator's, and that for electrons is the insulator's conduction edge less the channel's. By our own rule, the glass's valence edge passes over one filled level for every 20 anions, which in oxides usually puts it 0.2 to 0.7 eV under the highest, and with nitrogen can put it further. Its conduction edge passes over up to as many empty levels that are spread over fewer than ten atoms.", "run_times": ["r²SCAN and HSE06 on the channel's crystal (8 atoms): 8 s on 16 vCPUs (Intel Xeon).", "melt, quench and vibrations of the glass with PET-MAD, 6 runs (132 atoms): 2,603 to 2,771 s each on 4 vCPUs (AMD EPYC).", "r²SCAN relaxation of the glass in the DFT code, 6 runs (132 atoms): 469 to 1,040 s each on 16 vCPUs (Intel Xeon).", "levels of the glass in the DFT code, once with HSE06 and twice with dielectric-dependent PBE0, 6 runs (132 atoms): 248 to 482 s each on 16 vCPUs (AMD EPYC, Intel Xeon).", "melt and quench of the insulator on the channel with PET-MAD, 10 runs (300 atoms): 703 to 1,943 s each on 16 vCPUs (AMD EPYC, Intel Xeon).", "r²SCAN relaxation of the stack in the DFT code, 10 runs (396 atoms): 259 to 639 s each on 16 vCPUs (AMD EPYC, Intel Xeon)."]}